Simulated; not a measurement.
{"formula": "Ti6NbZn5", "space_group": "Cmmm", "property": "altermagnetism and spin splitting", "method": {"name": "r²SCAN", "program": "dft", "known_error": "Its classing of a given order agreed with a second analysis for all 137 antiferromagnets in our tests, so it is as sure as the calculated order and structure."}, "caution": "The crystal's structure or ground state is in some doubt; see the notes after the results.", "structure": {"cell": {"a": 4.478, "b": 13.419, "c": 6.272}, "sites": [["Ti", "4k", 0, 0, 0.2522], ["Ti", "8n", 0, 0.3329, 0.2478], ["Nb", "2b", 0.5, 0, 0], ["Zn", "2c", 0.5, 0, 0.5], ["Zn", "4i", 0, 0.1616, 0], ["Zn", "4j", 0, 0.1675, 0.5]], "relaxed_in": "r²SCAN", "starting_structure": "a calculated one from the Alexandria database"}, "values": {"is_altermagnet": false, "largest_spin_moment_within_a_sphere_μB": 0.35}, "ground_state": {"method": "r²SCAN", "program": "dft", "energy_above_hull_meV_per_atom": 34, "magnetic_order": "antiferromagnetic", "kind_of_order_is_decided_in_this_method": false}, "notes_on_the_results": {"notes": ["In the calculated order, spins are opposed in all of the Nb–Ti2 pairs at 2.73 Å and in all of the Nb–Ti1 pairs at 2.74 Å. An element's sites are numbered as they come in the structure. The real crystal's pattern can be another.", "It isn't an altermagnet, since a translation takes one spin's atoms to the other's, which makes the two spins' bands the same at every k-point. None of the orders that were searched is one.", "The remaining notes are on the crystal's structure and ground state.", "The magnetic order is undecided, since the lowest states are too close to rank with confidence. DFT often gives a metal weak moments that the real one lacks, so this one's may not be real."]}}